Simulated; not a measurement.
{"formula": "Sr3Ca", "space_group": "Pm-3m", "property": "electric field gradients and quadrupole couplings", "method": {"name": "r²SCAN", "program": "dft", "known_error": "In our tests on 74 crystals, none a known magnet or with a U, 83 quadrupole couplings lay typically 10% from the measured ones, but small ones can be far off, and in four salts with nearly degenerate d orbitals Fe's Mössbauer splittings were mostly 1.6 to 3 times too large."}, "notes": ["The gradients are for atoms at rest. Vzz is the tensor's principal value of largest size. A coupling is the size of eQVzz/h, for the isotope's tabulated quadrupole moment Q (Stone, IAEA, INDC(NDS)-0833, 2021).", "The gradients are those of the magnetic state, whose order, uneven filling of the orbitals or slight distortion can give a site a gradient or an asymmetry that the structure's symmetry forbids. Where it makes a site's atoms differ, the largest is given. An NQR line leaves out the hyperfine field of that order, which would split it."], "caution": "The crystal's structure or ground state is in some doubt; see the notes after the results.", "values": {"sites": {"Sr": {"Vzz_1e21_V_per_m2": 0.42, "asymmetry": 0.0, "Vzz_axis": "along ⟨100⟩", "isotope": "87Sr", "quadrupole_coupling_size_MHz": 3.1, "highest_NQR_line_MHz": 0.516}, "Ca": {"Vzz_1e21_V_per_m2": 0.0}}}, "structure": {"cell": {"a": 5.971}, "sites": [["Sr", "3c", 0, 0.5, 0.5], ["Ca", "1a", 0, 0, 0]], "relaxed_in": "r²SCAN", "starting_structure": "a calculated one from the Alexandria database"}, "ground_state": {"method": "r²SCAN", "program": "dft", "energy_above_hull_meV_per_atom": 21, "magnetic_order": "ferromagnetic", "kind_of_order_is_decided_in_this_method": false}, "notes_on_the_results": {"notes": ["Among the atoms of Sr, Vzz lies along 3 different directions.", "The remaining notes are on the crystal's structure and ground state.", "The magnetic order is undecided, since no order with opposed spins was tried. DFT often gives a metal weak moments that the real one lacks, so this one's may not be real."]}, "run_times": {"this_property": ["r²SCAN single point with electric field gradients (4 atoms, 5,324 k-points, spin-polarised): 58 s on 16 vCPUs (Intel Xeon).", "r²SCAN single point with electric field gradients (4 atoms, 2,048 k-points, spin-polarised): 2.0 min on 4 vCPUs (Intel Xeon).", "Together these used 24 vCPU-minutes."]}}